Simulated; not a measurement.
{"formula": "GdHPo", "space_group": "P-6m2", "property": "effective masses", "method": {"name": "r²SCAN without spin–orbit coupling or phonons, as the bare bands' conductivity masses, averaged over each edge's carriers at 300 K", "program": "The DFT code and BoltzTraP2 26.3.1", "known_error": "We have no test on magnets, whose masses depend strongly on the functional."}, "notes": ["A carrier's mass is the harmonic mean over directions.", "The distance to the next band is the least at one k-point, among the states within 0.1 eV of the edge.", "Spin–orbit coupling on its heavy atoms can change the masses markedly.", "The moments are held in their order, which a real crystal may have lost at 300 K. Another order, even of nearly the same energy, can halve or double a heavy mass.", "The remaining notes are on the crystal's structure and ground state.", "Nearly all the compounds of Po from which the hull is built are copies of like elements' compounds, so a missing competing phase is likelier than usual.", "Without spin–orbit coupling, the gap in r²SCAN of a compound of Pb, Bi or Po can be far wider than the real one, as it is in PbTe and Bi₂Te₃.", "With spin–orbit coupling a gap in r²SCAN is usually too narrow, so it needn't be nearer the real one than the gap without.", "r²SCAN can choose the wrong magnetic order, or give one to a crystal that really has none."], "caution": "Some of these results are doubtful; see the notes after them.", "values": {"electron_mass_mₑ": 2.4, "electron_masses_by_direction_mₑ": {"in the ab plane": 3.5, "along c": 1.4}, "electron_density_of_states_mass_mₑ": 5.4, "effective_density_of_conduction_states_at_300_K_per_cm3": 3.1e+20, "distance_to_the_next_conduction_band_of_its_spin_eV": 0.12, "hole_mass_mₑ": 0.55, "hole_masses_by_direction_mₑ": {"in the ab plane": 0.41, "along c": 2.0}, "hole_density_of_states_mass_mₑ": 1.0, "effective_density_of_valence_states_at_300_K_per_cm3": 2.5e+19, "distance_to_the_next_valence_band_of_its_spin_eV": 0.0}, "structure": {"cell": {"a": 4.104, "c": 4.398}, "sites": [["Gd", "1a", 0, 0, 0], ["H", "1c", "1/3", "2/3", 0], ["Po", "1f", "2/3", "1/3", 0.5]], "relaxed_in": "r²SCAN", "starting_structure": "a guess, made by putting other elements into another crystal's structure, with its cell estimated from like compounds, by learned potentials and a fit to DFT's volumes"}, "ground_state": {"method": "r²SCAN", "program": "dft", "energy_above_hull_meV_per_atom": 0, "magnetic_order": "antiferromagnetic"}, "notes_on_the_results": {"notes": ["HSE06 puts a band edge in another valley, so the masses may differ from these.", "The magnetic cell is twice as large as the crystal's primitive cell. That folds the bands, so the next band can be the same one, brought from another wavevector."]}, "run_times": {"this_property": ["r²SCAN single point with band energies, 3 runs (6 atoms, 405 k-points, spin-polarised): from 51 s (bands at 1 k-point) to 81 s (bands at 49 k-points) on 4 vCPUs (Intel Xeon), summing to 3.2 min.", "r²SCAN single point with band energies, 4 runs (6 atoms, 405 k-points, spin-polarised): from 31 s (bands at 128 k-points) to 73 s (bands at 320 k-points) on 16 vCPUs (Intel Xeon), summing to 3.3 min.", "BoltzTraP2, band interpolation and Boltzmann transport (6 atoms, 28 bands, 334 irreducible k-points): 60 s on 4 vCPUs (AMD EPYC).", "Together these used 69 vCPU-minutes."]}}